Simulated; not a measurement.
{"formula": "BeAlSiO4(OH)", "space_group": "P2_1/c", "property": "the electronic and static permittivities, Born charges and optical vibrations at Γ", "method": {"name": "the dielectric response, starting from the crystal as relaxed in RPBE", "program": "our DFT code", "run_in": "RPBE", "as_run": ["Our DFT code calculated the response to a field and the vibrations at Γ by perturbation theory in RPBE, for the relaxed crystal."], "by_quantity": ["birefringence: RPBE, of the electrons alone, at long wavelengths; in size", "refractive index: RPBE, of the electrons alone, at long wavelengths"], "in_general": "Perturbation theory gives the electronic permittivity and, except in most magnets, the Born charges. Where it can't take the ground state's functional, another stands in. Harmonic vibrations give the ions' part. Against measurements, r²SCAN's electronic permittivity was typically 5% off (HSE06's 2%), at worst 31% high or 66% low, and the top frequency 3%. Across 120 crystals, r²SCAN's static permittivity was typically 4% off below 20, and 21% above. Our DFT code gives the electrons' response and force constants. A repeat uses VASP. Our own scripts take slopes where runs give only forces or Berry phases, impose symmetry and sum rules, find the modes, and apply Gonze and Lee's formulas."}, "notes": ["Our DFT code calculated the response to a field and the vibrations at Γ by perturbation theory in RPBE, for the relaxed crystal."], "values": {"electronic_permittivity": 2.85, "static_permittivity": 7.1, "refractive_index": 1.688, "birefringence": 0.018, "lowest_optical_vibration_at_Γ_in_cm⁻¹": 89, "highest_vibration_at_Γ_without_the_longitudinal_shift_in_cm⁻¹": 3672, "highest_vibration_at_Γ_with_the_longitudinal_shift_in_cm⁻¹": 3672}, "structure": {"cell": {"a": 4.724, "b": 14.631, "c": 4.867, "beta": 100.5}, "sites": [["Be", "4e", 0.0443, 0.1988, 0.3252], ["Al", "4e", 0.4568, 0.5552, 0.2498], ["H", "4e", 0.5095, 0.2025, 0.4729], ["Si", "4e", 0.0369, 0.6006, 0.677], ["O", "4e", 0.0216, 0.6997, 0.8428], ["O", "4e", 0.1525, 0.6241, 0.3814], ["O", "4e", 0.2653, 0.5339, 0.8821], ["O", "4e", 0.2855, 0.0521, 0.9002], ["O", "4e", 0.3767, 0.1671, 0.3379]], "relaxed_in": "RPBE", "starting_structure": "a measured one from the Crystallography Open Database"}, "notes_on_the_results": {"notes": ["Electronic permittivity ε∞, with the ions held: 2.83 along b, and from 2.83 to 2.89 in the plane of a and c, with a mean of 2.85. Well below the gap and above the vibrations, the mean gives a refractive index of 1.688, and the birefringence is 0.018.", "Born charges in e, as means over directions, with their range over an element's sites: Be +1.91, Al +3.08, H +0.46, Si +3.18, O −1.84 to −1.40.", "Static permittivity, with the ions free and the cell held: 7.09 along b, and from 6.34 to 7.89 in the plane of a and c, with a mean of 7.11. Of the 4.26 that the ions add to the mean, 0.73 comes from the vibration at 363 cm⁻¹ (kinetic energy 67% O and 26% Al) and 0.34 from that at 412 cm⁻¹ (82% O). The lowest vibration that adds 0.1 or more is at 344 cm⁻¹ (44% O, 28% Si and 24% Al), and adds 0.16. The polar vibrations' mean frequency, weighted by what each adds and taken over inverse squares, is 461 cm⁻¹. That leaves out those under 293 cm⁻¹, which together add only 0.05.", "Optical vibrations at Γ, without the longitudinal shift, run from 89 to 3672 cm⁻¹, and number 105. The lowest one's kinetic energy is 54% O, 23% Al and 20% Si, and the highest one's 94% H. With the field that a long polar wave brings, the highest frequency in any direction is 3672 cm⁻¹."]}, "run_times": {"this_calculation": ["Our DFT code, RPBE DFPT Γ-point phonons, permittivity and Born charges with their ground state (36 atoms, 30 k-points, further k-points of its own for the field's response): 38 s on 16 vCPUs (AMD EPYC)."]}}